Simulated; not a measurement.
{"subject": "Diffusion of one S adatom on bare monoclinic ZrO₂(-111)", "series": ["Adatoms on bare monoclinic ZrO₂(-111), in which the adatom changes", "S adatoms on bare faces of compounds and semiconductors, in which the substrate changes"], "substrate": "The cell has Zr₃₆O₇₂ and one adatom, in 11.97 × 12.18 Å at 114°, and is 24.3 Å high. The slab was cut from the bulk crystal, with 3 trilayers, of which the lowest is held. Its back is bare. Its lattice constants are r²SCAN+rVV10's. The clean slab was relaxed in each semilocal method, also from one random shake, which found nothing lower by over 0.02 eV.", "method": {"r²SCAN+rVV10": "Plane-wave PAW in the DFT code, with a cutoff of 570 eV (the middle of a smooth one), 2 × 2 k-points centred on Γ, Gaussian smearing of 0.01 eV extrapolated to zero, and a dipole correction. Spin is collinear, with a free moment. Each site and saddle is converged to 0.03 eV/Å on DFT's own forces, and each saddle's DFT curvature along its path is negative or nearly zero, unless a doubt says otherwise. Forces had an SCF tolerance of 1e-6 eV an atom, which is looser than the default. Each energy had the default, and the program's search for lower electronic states.", "rev-vdW-DF2": "Converged in the same way in the same cell, with a cutoff of 510 eV. Its points began at r²SCAN+rVV10's, and it had no search of its own for other sites or paths.", "PBEsol": "Converged in the same way in the same cell, with a cutoff of 510 eV. r²SCAN+rVV10's points didn't give its barriers, so it had a search of its own, from those paths.", "HSE06+D3(BJ)": "Single points on r²SCAN+rVV10's structures, at 510 eV, with the search for lower electronic states. D3 has its published weights, under which its coefficients can jump along a path, so the barriers are HSE06's without it. Only each route's highest saddle was repeated.", "search": "The learned potential PET-MAD-S v1.6.0 and then PET-OMat-S v1.0.0, corrected to this case's 321 r²SCAN+rVV10 points, proposed the structures. From 30 unlike places it found 15 sites and traced 37 paths between sites. Exchange with the surface's atoms isn't covered. Every energy here is DFT's, but which sites a saddle joins, and the stability of each point in other directions, rest on that corrected potential. One more round let routes stop at minima beneath the surface that lie above the lowest site, and gave no clearly lower route on the corrected potential.", "left_out": "The energies have no zero-point or thermal part, and no spin–orbit coupling. The cell is neutral, and the surface has no defects but those named."}, "known_errors": ["Against 87 measured barriers on flat faces, mostly of metals, r²SCAN+rVV10's median error is 26% (0.08 eV), more often too high than too low, which misses our mark of 20%. Between cases that share an adatom or a substrate and differ by over 0.1 eV, it has the right order in 169 of 186 pairs, with a mean error of 47% of the mean difference. The measurements have errors too, and those of different laboratories sometimes differ severalfold. Only 9 of them aren't on metals (Ge(001), Si(001), TiO2(110), graphene), and there the median error is 31% (0.09 eV), or 26% in PBEsol.", "Against 26 measured adsorption energies of metal atoms, nearly all on metals, r²SCAN+rVV10's median error is 26% (0.53 eV; always guessing the measured median gives 15%), and it binds too strongly in 21. That misses our mark of 10%.", "A harder search from other starts, begun on another potential, was made for 19 random cases of this sort (4 slower ones, on the less symmetric faces above all, had not ended, and may do worse). It changed 1 of 18 barriers by over 0.03 eV (+0.12 eV), and 3 more had a value in only one of the searches. Rearranged structures are only met by chance, and it met one over 0.1 eV below the usual search's lowest in 4 of those cases. In one its lowest site was 0.1 eV (3%) lower.", "Thicker or wider slabs of this sort weren't tried with an adatom."], "meanings": "An adsorption energy is from the clean slab and the free atom, and is negative where the atom binds. A barrier for hopping is the highest saddle on the lowest route that was found from the adatom's lowest site to a copy of it, less that site's energy. A structure counts as rearranged, and not as a site, if an atom of the slab has left its place, or if the adatom lies over 2 Å below where it would touch the slab from above (by covalent radii).", "doubts": ["Some of these results are doubtful; see the notes after them."], "energies_eV": {"barrier for hopping, in the easiest direction": {"PBEsol": 1.433}, "barrier for hopping, in any other direction": {"PBEsol": 1.967}, "adsorption energy": {"r²SCAN+rVV10": -2.729, "rev-vdW-DF2": -2.732, "PBEsol": -3.035, "HSE06+D3(BJ)": -2.865}}, "not_found": ["The barrier for hopping in the easiest direction isn't given in r²SCAN+rVV10, rev-vdW-DF2 and HSE06, as r²SCAN+rVV10's lowest route runs below the site from which it starts, by 1.09 eV on the corrected potential (though DFT converged no well as deep), so the atom may be trapped on the way. That route's top lies 1.57, 1.36 and 1.77 eV above the site.", "The barrier for hopping in any other direction isn't given in r²SCAN+rVV10, rev-vdW-DF2 and HSE06, as r²SCAN+rVV10's lowest route runs below the site from which it starts, by 1.09 eV on the corrected potential (though DFT converged no well as deep), so the atom may be trapped on the way. That route's top lies 1.74, 1.72 and 1.95 eV above the site."], "agreement_between_methods": ["The adsorption energy spans 0.306 eV among these 4 methods, or 11% of their mean size.", "They agree on the sign of each energy that more than one of them gives."], "rates_per_second": {"about": "At 25, 100, 250 and 400 °C, for crossing one copy of that saddle from the site that its barrier counts from, by transition-state theory with no tunnelling or recrossing. Every method takes r²SCAN+rVV10's prefactors, which treat the adatom alone, on a held slab, as a quantum harmonic oscillator. The prefactors haven't been checked against measurements, and an error of 0.1 eV in a barrier changes a rate 49-fold at 25 °C and 5.6-fold at 400 °C.", "hopping, in the easiest direction": {"prefactor": "6.9e12, 6.7e12, 6.5e12, 6.5e12 (from vibrations of 5.2, 6.3 and 12.5 THz at the site, and 6.7 and 9.7 THz across the saddle)", "PBEsol": "4.1e-12, 3.0e-7, 1.0e-1, 1.2e2"}, "hopping, in any other direction": {"prefactor": "2.0e13, 1.9e13, 1.8e13, 1.8e13 (from vibrations of 5.2, 6.3 and 12.5 THz at the site, and 3.7 and 6.5 THz across the saddle)", "PBEsol": "1.2e-20, 5.2e-14, 2.0e-6, 3.3e-2"}}, "sites_and_saddles_in_r²SCAN+rVV10": {"lowest site": {"nearest_neighbours_A": "1 O at 1.72, 1 Zr at 2.63, 1 Zr at 2.71", "height_over_the_clean_slab's_outermost_atom_A": 0.82, "most_displaced_atom_of_the_slab": "O, by 0.22 Å", "adatom's_Bader_charge_e": -0.11, "adatom's_Hirshfeld_moment_muB": 0.0, "highest_filled_and_lowest_empty_level_at_the_sampled_k_points_from_the_vacuum_eV": {"r²SCAN+rVV10": [-6.63, -2.91], "HSE06+D3(BJ)": [-7.19, -2.47]}, "atoms_around_the_adatom_A": "S 0.00 0.00 0.00; O 0.65 -0.88 -1.33; Zr -1.43 -0.31 -2.18; Zr 1.74 1.25 -1.66; O -0.13 1.20 -2.92; O 3.27 0.31 -0.81; O 0.58 3.14 -1.29; O -2.58 1.49 -2.11; O -0.92 -2.33 -2.73; Zr 1.15 -2.95 -2.00; O -3.33 -0.85 -1.75; Zr -1.29 3.13 -2.26"}, "saddle of the hop in the easiest direction, whose barrier isn't given": {"energy_over_the_lowest_site_eV": 1.573, "nearest_neighbours_A": "1 O at 2.19, 1 O at 2.29, 1 Zr at 2.51, 1 O at 2.72, 1 Zr at 2.90", "height_over_the_clean_slab's_outermost_atom_A": 0.59, "most_displaced_atom_of_the_slab": "O, by 0.33 Å", "adatom's_Bader_charge_e": -0.24, "adatom's_Hirshfeld_moment_muB": 0.0, "highest_filled_and_lowest_empty_level_at_the_sampled_k_points_from_the_vacuum_eV": {"r²SCAN+rVV10": [-6.0, -3.96], "HSE06+D3(BJ)": [-6.56, -3.48]}, "adatom's_rough_share_of_the_motion_along_the_path": 0.66, "atoms_around_the_adatom_A": "S 0.00 0.00 0.00; O 1.59 1.13 -0.98; O -1.76 -1.35 -0.54; Zr -0.35 1.49 -1.99; O 0.17 -0.52 -2.66; Zr 2.14 -1.00 -1.69; O 0.99 -2.64 -1.11; O -2.34 0.95 -1.81; Zr -0.85 -2.45 -2.08; Zr -3.52 -0.70 -1.48; O -1.45 3.28 -1.67; O 0.94 3.05 -2.70"}, "saddle of the hop in another direction, whose barrier isn't given": {"energy_over_the_lowest_site_eV": 1.735, "nearest_neighbours_A": "1 O at 2.45, 1 Zr at 2.68", "height_over_the_clean_slab's_outermost_atom_A": 1.02, "most_displaced_atom_of_the_slab": "O, by 0.31 Å", "adatom's_Bader_charge_e": -0.21, "adatom's_Hirshfeld_moment_muB": 1.46, "cell's_moment_muB": 2.0, "highest_filled_and_lowest_empty_level_at_the_sampled_k_points_from_the_vacuum_eV": {"r²SCAN+rVV10": [-6.82, -5.42], "HSE06+D3(BJ)": [-7.48, -5.05]}, "adatom's_rough_share_of_the_motion_along_the_path": 0.97, "atoms_around_the_adatom_A": "S 0.00 0.00 0.00; O -0.87 -0.48 -2.24; Zr 1.17 0.10 -2.40; O -0.04 1.90 -2.15; O -0.57 -2.93 -1.01; Zr -2.08 1.34 -2.19; O 3.09 -0.33 -1.61; O -3.25 -0.22 -1.47; Zr -2.15 -2.16 -1.93; O 1.55 -1.91 -2.96"}, "other site 1": {"energy_over_the_lowest_site_eV": 0.411, "nearest_neighbours_A": "1 O at 1.74, 1 Zr at 2.64, 1 Zr at 2.77", "height_over_the_clean_slab's_outermost_atom_A": 0.64, "most_displaced_atom_of_the_slab": "O, by 0.38 Å", "adatom's_Bader_charge_e": -0.12, "adatom's_Hirshfeld_moment_muB": 0.0, "highest_filled_and_lowest_empty_level_at_the_sampled_k_points_from_the_vacuum_eV": {"r²SCAN+rVV10": [-6.25, -2.85]}, "atoms_around_the_adatom_A": "S 0.00 0.00 0.00; O -0.35 -0.52 -1.62; Zr 1.67 0.11 -2.04; Zr -1.62 1.36 -1.78; O 0.37 1.90 -2.17; O -2.79 -0.30 -1.16; O -0.18 -3.08 -0.65; Zr -1.76 -2.27 -1.53; O 3.54 -0.34 -1.19; O 1.99 -1.92 -2.56; O -1.61 0.87 -3.78"}, "other site 2": {"energy_over_the_lowest_site_eV": 0.578, "nearest_neighbours_A": "1 O at 1.72, 1 O at 2.82, 1 Zr at 2.86, 1 Zr at 2.90", "height_over_the_clean_slab's_outermost_atom_A": 0.76, "most_displaced_atom_of_the_slab": "O, by 0.89 Å", "adatom's_Bader_charge_e": -0.1, "adatom's_Hirshfeld_moment_muB": 0.0, "highest_filled_and_lowest_empty_level_at_the_sampled_k_points_from_the_vacuum_eV": {"r²SCAN+rVV10": [-5.77, -2.91]}, "atoms_around_the_adatom_A": "S 0.00 0.00 0.00; O 0.03 1.56 -0.73; O -0.06 -0.49 -2.78; Zr 1.32 0.98 -2.34; Zr -1.90 -1.06 -1.92; O -2.60 1.02 -1.34; O -0.67 -2.79 -1.60; Zr 1.18 -2.37 -2.24; O 3.15 0.99 -1.25; Zr -1.46 2.83 -1.75; O 2.45 -0.82 -2.92; O -0.36 2.23 -3.28"}}, "in_the_other_searches": {"PBEsol": {"lowest site": {"nearest_neighbours_A": "1 O at 1.72, 1 Zr at 2.63, 1 Zr at 2.67", "size_of_the_adatom's_moment_muB": 0.0}, "saddle of the easiest hop": {"nearest_neighbours_A": "1 O at 2.15, 1 O at 2.25, 1 Zr at 2.49, 1 O at 2.67, 1 Zr at 2.84", "size_of_the_adatom's_moment_muB": 0.0}}}, "clean_surface": {"band_edges_on_a_Γ_centred_2x2_mesh_from_the_vacuum_eV": {"r²SCAN+rVV10": [-6.85, -2.73], "HSE06+D3(BJ)": [-7.54, -2.34]}, "the_same_at_the_k_points_of_the_adatom's_runs,_which_can_miss_the_edges": {"r²SCAN+rVV10": [-6.85, -2.73], "HSE06+D3(BJ)": [-7.54, -2.34]}}, "free_atom": {"moment_muB": {"r²SCAN+rVV10": 2.0, "rev-vdW-DF2": 2.0, "PBEsol": 2.0, "HSE06+D3(BJ)": 2.0}}, "notes_on_the_results": {"doubts": ["The search in r²SCAN+rVV10 and PBEsol ended with a site or path that DFT hadn't converged and that might change a barrier.", "In r²SCAN+rVV10 and PBEsol the routes are those of an earlier round of the search. The last round's corrected potential lost one of them, or put its site or top at a point that DFT hadn't converged, within 0.1 eV.", "In r²SCAN+rVV10, rev-vdW-DF2, PBEsol and HSE06+D3(BJ) the spin differs between a site and its saddle. The barrier assumes that it changes freely, and a crossing of the two states elsewhere on the path could lie higher."]}, "run_times": ["r²SCAN+rVV10 relaxation of a clean slab (108 atoms): 218 s on 16 vCPUs (AMD EPYC).", "search for sites and paths on the learned potential PET-MAD-S v1.6.0 (109 atoms): 3,579 s on 16 vCPUs (AMD EPYC).", "r²SCAN+rVV10 single points that steer the search in the DFT code, 26 runs (109 atoms): 245 to 910 s each on 16 vCPUs (AMD EPYC, AMD EPYC 9755, Intel Xeon, Intel Xeon 6975P-C).", "search for sites and paths on the learned potential PET-MAD-S v1.6.0, corrected to the DFT points so far, 7 runs (109 atoms): 3,912 to 9,386 s each on 16 vCPUs (AMD EPYC, Intel Xeon).", "r²SCAN+rVV10 points that settle a minimum, and its search for lower states, in the DFT code (109 atoms): 313 s on 16 vCPUs (AMD EPYC).", "r²SCAN+rVV10 points that settle a saddle, and its search for lower states, in the DFT code, 4 runs (109 atoms): 3,022 to 10,095 s each on 16 vCPUs (AMD EPYC, Intel Xeon).", "r²SCAN+rVV10 single points that steer the search in the DFT code, 16 runs (109 atoms): 14 to 27 s each on one H100.", "r²SCAN+rVV10 points that settle a saddle, and its search for lower states, in the DFT code, 21 runs (109 atoms): 52 to 605 s each on one H100.", "r²SCAN+rVV10 points that settle a minimum, and its search for lower states, in the DFT code, 2 runs (109 atoms): 79 to 145 s each on one H100.", "search for sites and paths on the learned potential PET-OMat-S v1.0.0, corrected to the DFT points so far, 12 runs (109 atoms): 3,343 to 7,375 s each on 16 vCPUs (AMD EPYC, Intel Xeon).", "r²SCAN+rVV10 single point of a clean slab, with the search for lower states, in the DFT code (108 atoms): 150 s on 16 vCPUs (AMD EPYC).", "r²SCAN+rVV10 states of a free atom in the DFT code (1 atoms): 321 s on 8 vCPUs (AMD EPYC).", "r²SCAN+rVV10 single point of a clean slab, for its band edges, in the DFT code (108 atoms): 8 s on one H200.", "r²SCAN+rVV10 single points for the adatom's vibrations in the DFT code, 3 runs (109 atoms): 19 to 31 s each on one H100.", "rev-vdW-DF2 relaxation of a clean slab, 2 runs (108 atoms): 67 to 206 s each on 16 vCPUs (AMD EPYC).", "rev-vdW-DF2 single point of a clean slab, with the search for lower states, in the DFT code (108 atoms): 173 s on 16 vCPUs (AMD EPYC).", "rev-vdW-DF2 states of a free atom in the DFT code (1 atoms): 233 s on 8 vCPUs (AMD EPYC 9755).", "rev-vdW-DF2 points that settle a minimum, and its search for lower states, in the DFT code (109 atoms): 29 s on one H100.", "rev-vdW-DF2 points that settle a saddle, and its search for lower states, in the DFT code, 2 runs (109 atoms): 34 to 47 s each on one H100.", "PBEsol relaxation of a clean slab, 2 runs (108 atoms): 64 to 181 s each on 16 vCPUs (AMD EPYC).", "PBEsol single point of a clean slab, with the search for lower states, in the DFT code (108 atoms): 227 s on 16 vCPUs (Intel Xeon).", "PBEsol states of a free atom in the DFT code (1 atoms): 117 s on 8 vCPUs (AMD EPYC).", "PBEsol points that settle a minimum, and its search for lower states, in the DFT code (109 atoms): 38 s on one H100.", "PBEsol points that settle a saddle, and its search for lower states, in the DFT code, 14 runs (109 atoms): 43 to 215 s each on one H100.", "PBEsol single points that steer the search in the DFT code, 30 runs (109 atoms): 12 to 36 s each on one H100.", "HSE06+D3(BJ) single point of a clean slab, with the search for lower states, in the DFT code (108 atoms): 49 s on one H200.", "HSE06+D3(BJ) states of a free atom in the DFT code (1 atoms): 164 s on 8 vCPUs (AMD EPYC).", "HSE06+D3(BJ) single point of a clean slab, for its band edges, in the DFT code (108 atoms): 12 s on one H200.", "HSE06+D3(BJ) single points, with the search for lower states, in the DFT code (109 atoms): 148 s on one H100."]}